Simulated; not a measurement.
{"formula": "CaSn3Te4", "space_group": "Cmmm", "property": "electronic permittivity and Born charges", "method": {"name": "HSE06 perturbation theory, with the ions held, on the structure from r²SCAN+rVV10", "program": "dft", "known_error": "In our tests of HSE06 on 19 crystals without moments, the electronic permittivity was typically 2% from the measured one, and at worst 35% too low."}, "notes": ["The indices and the reflectance, at normal incidence, hold well below the gap and above the vibrations, and the polarisability is by Clausius and Mossotti's relation. A single permittivity is a mean over directions, and the single index and the reflectance follow from the mean electronic permittivity. The principal indices are listed lowest first, and the birefringence is their spread.", "Tensors have x along a and y in the plane of a and b, and a Born tensor is that of the atom at its site's listed position, with a row for each direction of the field. An element's sites are numbered in the structure's order.", "The structure's stability wasn't tested in HSE06.", "The remaining notes are on the crystal's structure and ground state.", "With spin–orbit coupling a gap in r²SCAN+rVV10 is usually too narrow, so it needn't be nearer the real one than the gap without."], "caution": "Some of these results are doubtful; see the notes after them.", "values": {"electronic_permittivity": 22.8, "refractive_index": 4.78, "principal_refractive_indices": [4.625, 4.821, 4.884], "birefringence": 0.259, "reflectance_below_the_gap": 0.428, "electronic_polarisability_Å3_per_formula_unit": 53.9, "electronic_permittivity_tensor": [[23.2, 0, 0], [0, 21.4, 0], [0, 0, 23.9]], "born_charges_e": [{"site": "Ca", "mean": 2.34, "tensor": [[2.71, 0, 0], [0, 2.18, 0], [0, 0, 2.13]]}, {"site": "Sn1", "mean": 4.18, "tensor": [[3.49, 0, 0], [0, 4.2, 0], [0, 0, 4.86]]}, {"site": "Sn2", "mean": 6.91, "tensor": [[7.07, -0.6, 0], [-0.65, 6.67, 0], [0, 0, 7.0]]}, {"site": "Te1", "mean": -4.49, "tensor": [[-3.5, 0, 0], [0, -6.12, 0], [0, 0, -3.87]]}, {"site": "Te2", "mean": -5.68, "tensor": [[-6.67, 0, 0], [0, -3.74, 0], [0, 0, -6.62]]}]}, "structure": {"cell": {"a": 9.003, "b": 12.719, "c": 4.484}, "sites": [["Ca", "2a", 0, 0, 0], ["Sn", "2b", 0.5, 0, 0], ["Sn", "4f", 0.25, 0.25, 0.5], ["Te", "4h", 0.2488, 0, 0.5], ["Te", "4i", 0, 0.2494, 0]], "relaxed_in": "r²SCAN+rVV10", "starting_structure": "a calculated one from the Alexandria database"}, "ground_state": {"method": "r²SCAN+rVV10", "program": "dft", "energy_above_hull_meV_per_atom": 30, "magnetic_order": "none"}, "notes_on_the_results": {"notes": ["The DFT code puts the error of ε∞ from its k-points at 0.79, or 3.5% of its mean, which is within the 5% that we allow.", "Where the gap without exact exchange is narrow or closed, as it is here, HSE06's electronic permittivity can be far off.", "Spin–orbit coupling closes the gap in r²SCAN+rVV10, so these values, which leave it out, may be far off.", "The remaining notes are on the crystal's structure and ground state.", "In r²SCAN+rVV10, a gap as narrow as this crystal's is often half the real one, or less."]}, "run_times": {"this_property": ["HSE06 single point (8 atoms, 32 k-points): 8 s on 16 vCPUs (AMD EPYC).", "HSE06 DFPT permittivity and Born charges with their ground state (8 atoms, 32 k-points, 1,152-point non-uniform k-mesh for the field's response in a reduced basis, 12-point k-mesh for the exact exchange in that response): 48 min on 32 vCPUs (Intel Xeon).", "Together these used 25 vCPU-hours."]}}